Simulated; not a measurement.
{"formula": "Ir0.25Rh0.75Ge", "space_group": "Pnma", "property": "random alloy", "of": {"alloy": "Ir1-xRhxGe", "x": 0.75}, "method": {"name": "r²SCAN on a special quasirandom cell of 64 atoms, at 0 K and without the entropy of mixing", "program": "The DFT code, and icet 4.0 for the arrangement", "known_error": "We have no test on such alloys, and in our tests on eight alloys of two metals, the mixing energy missed the measured or fitted one by 17 meV per atom on average, and by 48 in Cu–Au."}, "notes": ["Neither end member was found to have moments, and the cell was calculated without spin.", "The formation energy is relative to fcc Ir, fcc Rh and diamond Ge."], "values": {"mixing_energy_meV_per_atom": -4.4, "interaction_parameter_eV_per_shared_site": -0.047, "formation_energy_eV_per_atom": -0.507, "density_g_per_cm3": 10.79, "volume_Å3_per_atom": 15.22, "volume_above_vegards_law_percent": -0.2}, "structure": {"cell": {"a": 5.644, "b": 3.378, "c": 6.387}, "sites": [[{"Ir": 0.25, "Rh": 0.75}, "4c", 0.0041, 0.25, 0.2051], ["Ge", "4c", 0.1927, 0.25, 0.5684]], "relaxed_in": "r²SCAN", "starting_structure": "one between the relaxed IrGe and RhGe, both begun in the structure of IrGe, which is a measured one from the Crystallography Open Database"}, "ground_state": {"method": "r²SCAN", "program": "dft", "energy_above_hull_meV_per_atom": 0}, "notes_on_the_results": {"notes": ["Among measured and predicted phases the hull is of RhGe (Pnma) and RhIrGe2 (Pmn2_1), and lies 3 meV per atom below the end members in this structure, from which the mixing energy is taken. The alloy lies below that hull.", "The mixing energy takes the end members on the cell's own k-points, and would be −4.0 meV per atom with them on their usual meshes. In our tests on small cells of metals, the k-points left errors of up to 4 meV per atom in the mixing energy.", "The structure is the supercell's average, in IrGe's symmetry, and the atoms lie up to 0.03 Å from its sites. A learned potential took the relaxation's first steps, and DFT finished it.", "Another structure of this formula, one from OQMD in space group Pm, is level with the crystal, and has nearly the same volume."]}, "run_times": {"this_property": ["r²SCAN single point, 5 runs (8 atoms): from 8 s (240 k-points, spin-polarised, light settings) to 22 s (72 k-points, spin-polarised) on 4 vCPUs, summing to 77 s.", "r²SCAN relaxation (8 atoms, 320 k-points, 6 steps): 6 s on 16 vCPUs (AMD EPYC).", "r²SCAN relaxation (8 atoms, 672 k-points, 6 steps): 67 s on 4 vCPUs (Intel Xeon Platinum 8259CL).", "r²SCAN single point with band energies (8 atoms, 360 k-points, bands at 305 k-points): 22 s on 4 vCPUs (Intel Xeon Platinum 8488C).", "r²SCAN single point with density of states (8 atoms, 192 k-points, 1,536-point k-mesh for the density of states): 12 s on 4 vCPUs (Intel Xeon 6975P-C).", "r²SCAN+SOC single point with density of states (8 atoms, 192 k-points, 1,536-point k-mesh for the density of states): 97 s on 4 vCPUs (Intel Xeon Platinum 8488C).", "The learned potential PET-MAD, first guess at the structure, which DFT may not use (8 atoms): 13 s on 4 vCPUs (AMD EPYC).", "r²SCAN single point, 7 runs (8 atoms): from 10 s (270 k-points, light settings) to 60 s (960 k-points) on 4 vCPUs (AMD EPYC), summing to 3.2 min.", "r²SCAN single point (64 atoms, 120 k-points): 3.9 min on 16 vCPUs (AMD EPYC).", "r²SCAN relaxation, 2 runs: 10 s (8 atoms, 320 k-points, 7 steps) and 5.6 min (64 atoms, 4×4×4 k-mesh, 5 steps) on 16 vCPUs (AMD EPYC).", "r²SCAN single point with band energies (8 atoms, 360 k-points, bands at 315 k-points): 9 s on 16 vCPUs (AMD EPYC).", "The learned potential PET-MAD, relaxations of the shaken end members, with the choice of their supercell (64 atoms): 41 s on 4 vCPUs (AMD EPYC).", "icet and the learned potential PET-MAD, search for a special quasirandom structure, and its relaxation to start DFT from (64 atoms): 47 s on 4 vCPUs (AMD EPYC).", "Together these used 3.3 vCPU-hours.", "Of these, the runs added for a random alloy's supercell (methods run: r²SCAN, a learned potential) used 3.2 vCPU-hours.", "A calculation may also rest on runs that weren't added for it.", "Its runs, timed or not, include those on its pure end members."]}}